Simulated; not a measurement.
{"formula": "Y5Sn3C", "space_group": "P6_3/mcm", "property": "Mössbauer parameters", "of": {"nucleus": "119Sn"}, "method": {"name": "r²SCAN", "program": "dft", "known_error": "In our tests its isomer shifts missed 27 measured ones by 0.12 mm/s on average, and its splittings were typically a quarter off, and too large for tin(II)."}, "notes": ["The parameters are for atoms at rest. Velocities are for the γ ray of 23.87 keV. The splitting has the sign of eQVzz, for the excited level's tabulated quadrupole moment Q of −132 mb (Stone, IAEA, INDC(NDS)-0833, 2021).", "The hyperfine field rests on the calculated magnetic order, leaves out its orbital and dipolar parts, and isn't given as a value. At Sb in Pd₂MnSb it was 15% too large (Phys. Rev. C 13, OSTI 7362589).", "The isomer shift is against CaSnO₃ or SnO₂, from the density at the nucleus by a straight line that is fitted to the measured shifts of 27 sites. How well it ranks similar crystals hasn't been tested.", "Spin–orbit coupling is left out, which can move the gradients at and beside Sn. In our tests it moved some heavy elements' by next to nothing, and Bi's in Bi₂Se₃ by over half.", "The gradients are those of the magnetic state, whose order, uneven filling of the orbitals or slight distortion can give a site a gradient or an asymmetry that the structure's symmetry forbids."], "caution": "The crystal's structure or ground state is in some doubt; see the notes after the results.", "values": {"sites": {"Sn": {"isomer_shift_mm_per_s": 1.86, "quadrupole_splitting_mm_per_s": -1.36, "Vzz_1e21_V_per_m2": 15.6, "asymmetry": 0.55, "Vzz_axis": "along c", "contact_hyperfine_field_T": null}}}, "structure": {"cell": {"a": 8.955, "c": 6.57}, "sites": [["Y", "4d", "1/3", "2/3", 0], ["Y", "6g", 0.2123, 0, 0.25], ["Sn", "6g", 0.5905, 0, 0.25], ["C", "2b", 0, 0, 0]], "relaxed_in": "r²SCAN", "starting_structure": "a guess, made by putting other elements into another crystal's structure, and relaxing or resizing it with learned potentials"}, "ground_state": {"method": "r²SCAN", "program": "dft", "energy_above_hull_meV_per_atom": 17, "magnetic_order": "ferromagnetic", "kind_of_order_is_decided_in_this_method": false}, "notes_on_the_results": {"notes": ["At Sn the calculation gives a contact hyperfine field of −2.9 T, counted as positive along the crystal's net spin moment.", "By Löwdin's projections, Sn's valence shell holds 1.38 s and 3.27 p electrons, of which the p orbital along the axis of Vzz holds 0.98 electrons, and the two across it 1.14 each on average. These counts move charge from anions to cations, so they compare only between sites with like neighbours, and to about 0.03 electron. In our tests an imbalance of under 0.2 electron followed the gradient poorly. In a few test crystals an s electron was worth about +3.6 mm/s of shift, and a p electron −0.4.", "The remaining notes are on the crystal's structure and ground state.", "The magnetic order is undecided, since a rougher run with opposed spins, which are slight within the atomic spheres, ended near or below parallel spins and wasn't followed up. DFT often gives a metal weak moments that the real one lacks, so this one's may not be real."]}, "run_times": {"this_property": ["r²SCAN single point with electric field gradients, 2 runs (18 atoms, spin-polarised): 44 s (288 k-points) and 73 s (490 k-points) on 16 vCPUs (AMD EPYC).", "r²SCAN single point (18 atoms, 288 k-points, spin-polarised): 59 s on 16 vCPUs (AMD EPYC).", "Together these used 47 vCPU-minutes."]}}